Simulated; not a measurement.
{"formula": "Rb3CaMn2F9", "space_group": "P-3m1", "property": "relaxed structure and formation energy", "method": {"name": "r²SCAN+U (U = 1.7 eV on Mn)", "program": "dft", "known_error": "On oxides and halides with a U in our tests, it missed measured formation enthalpies by 0.03 eV per atom and volumes by 1% on average. Its competing phases and elements may have used any of our builds. Put on one zero, their energies agreed within 0.13 meV per atom in nine of ten, but about one magnetic run in fifty ended in another state."}, "notes": ["A learned potential took the relaxation's first steps, and DFT finished it. No distortion of lower symmetry was looked for, except any that an order of spins or orbitals brings, so the crystal may be unstable against one.", "The hull is built from a list of measured and predicted phases of these elements, in the same method. Most of those were relaxed by a learned potential and then loosely by DFT, which in a few left the potential's cell as it was.", "The energies of the metals with a U, and of O₂, F₂ and Cl₂, each have a shift that is fitted to measured formation enthalpies.", "In our tests on fluorides of Cr and Co, the method favoured the metal's higher valence by about 0.2 eV per metal atom, which bears on the energy above the hull.", "A label such as Rb1 counts that element's sites, in the structure's order.", "The formation energy is relative to bcc Rb, fcc Ca, Mn's fitted energy and F₂'s fitted energy.", "Our list of phases has no other structure of this formula, so none was compared.", "In our tests on five chlorides and bromides, the gap in r²SCAN with a U was up to 1.5 eV too narrow. We have tested no fluoride, whose gap may be several eV too narrow.", "r²SCAN+U can choose the wrong magnetic order, or give one to a crystal that really has none."], "values": {"formation_energy_eV_per_atom": -3.272, "energy_above_hull_meV_per_atom": 1, "band_gap_eV": 4.49, "gap_is_direct": false, "least_direct_gap_eV": 4.51, "density_g_per_cm3": 3.99, "volume_Å3_per_atom": 16.0, "magnetic_order": "antiferromagnetic", "kind_of_order_is_decided_in_this_method": true, "net_moment_μB_per_formula_unit": 0.0, "dimensions_of_bonding": 3, "is_polar": false, "nearest_neighbours_Å": {"Mn–F": 2.11, "Ca–F": 2.22, "Rb–F": 3.02}, "neighbours": {"Rb1": "12 F (6 at 3.03 and 6 at 3.05 Å) [RbF₁₂ cuboctahedron]", "Rb2": "12 F (3 at 3.02, 6 at 3.05 and 3 at 3.09 Å) [RbF₁₂ cuboctahedron]", "Ca": "6 F at 2.22 Å [CaF₆ octahedron]", "Mn": "6 F (3 at 2.11 and 3 at 2.13 Å) [MnF₆ octahedron]", "F1": "2 Mn at 2.13 Å (180° apart) and 4 Rb (2 at 3.02 and 2 at 3.05 Å)", "F2": "1 Mn at 2.11 Å, 1 Ca at 2.22 Å and 4 Rb (1 at 3.03, 2 at 3.05 and 1 at 3.09 Å)"}, "shortest_distances_of_other_pairs_Å": {"Rb–Mn": 3.66, "Rb–Ca": 3.73}, "lowest_mixture_of_other_formulas": [{"formula": "Rb2CaMnF6", "space_group": "Fm-3m", "share_of_atoms": 0.667, "formation_energy_eV_per_atom": -3.388, "structure_is_from": "Alexandria"}, {"formula": "RbMnF3", "space_group": "Pm-3m", "share_of_atoms": 0.333, "formation_energy_eV_per_atom": -3.043, "structure_is_from": "the Materials Project"}], "energy_above_that_mixture_meV_per_atom": 1}, "structure": {"cell": {"a": 6.091, "c": 7.469}, "sites": [["Rb", "1a", 0, 0, 0], ["Rb", "2d", "1/3", "2/3", 0.3289], ["Ca", "1b", 0, 0, 0.5], ["Mn", "2d", "1/3", "2/3", 0.8385], ["F", "3e", 0.5, 0, 0], ["F", "6i", 0.1712, 0.8288, 0.6736]], "relaxed_in": "r²SCAN+U (U = 1.7 eV on Mn)", "before_relaxation": {"source": "a calculated one from the Alexandria database", "space_group": "P-3m1", "cell": {"a": 6.184, "c": 7.583}, "sites": [["Rb", "1a", 0, 0, 0], ["Rb", "2d", "1/3", "2/3", 0.3284], ["Ca", "1b", 0, 0, 0.5], ["Mn", "2d", "1/3", "2/3", 0.838], ["F", "3e", 0.5, 0, 0], ["F", "6i", 0.1709, 0.8291, 0.6734]]}}, "notes_on_the_results": {"notes": ["Through its 6 F, Ca shares corners with 6 Mn. Through its 6 F, Mn shares corners with 3 Ca and 3 Mn (Mn–F–Mn 180°). That count leaves out Rb.", "The relaxed crystal is itself among the listed phases, one from Alexandria.", "Occupations of the d shells' natural orbitals, out of 1 for each spin, with U = 1.7 eV on Mn: Mn, majority 1.00 × 3, 0.99 × 2 and minority 0.07 × 2, 0.03 × 3.", "The band gap is indirect, from A to Γ. The least direct gap lies at Γ."]}, "run_times": {"relaxation_and_ground_state": ["The learned potential PET-OMat, first guess at the structure, which DFT may not use (15 atoms): 5 s on 4 vCPUs (AMD EPYC).", "r²SCAN+U single point, 8 runs (spin-polarised): from 16 s (15 atoms, 36 k-points, light settings) to 75 s (15 atoms, 144 k-points) on 4 vCPUs (Intel Xeon), summing to 4.9 min.", "r²SCAN+U single point, 4 runs (30 atoms, spin-polarised, light settings): from 5 s to 12 s (both of those: 18 k-points) on 16 vCPUs, summing to 30 s.", "r²SCAN+U relaxation (15 atoms, 36 k-points, spin-polarised, 5 steps): 6 s on 16 vCPUs (AMD EPYC).", "r²SCAN+U single point with band energies, 2 runs (15 atoms, 144 k-points, spin-polarised): 10 s (bands at 7 k-points) and 15 s (bands at 38 k-points) on 16 vCPUs (AMD EPYC).", "Together these used 36 vCPU-minutes."]}}